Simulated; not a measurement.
{"step": "Ir(CO)2* → Ir(CO)* + CO*", "face": "IrSi(011)", "about": "Part of a network of reactions for the thermal atomic layer deposition of IrSi on itself. The slab was cut from the crystal at rev-vdW-DF2's lattice (a = 5.556, b = 3.295, c = 6.265 Å), and is 7.4 Å thick, with its lowest 50% of atoms held and Si outermost. In rev-vdW-DF2 it had the lowest surface energy, by only 1 to 3%, of 38 endings of 9 low-index faces that aren't polar, each in its smallest cell, at chemical potentials midway between those of the film's equilibria with its two neighbouring solids. In rev-vdW-DF2's tests of this slab with Cl, CO and an adatom, a finer k-mesh than the energies' moved an energy of adsorption by up to 0.03 eV (1.6%), and more held layers by 0.07 eV (4.1%), where the percentages are of those energies' mean size.", "method": "Plane-wave PAW DFT in our DFT code. rev-vdW-DF2 made the structures and vibrations, from starts that learned potentials proposed, and r²SCAN+rVV10, optB88-vdW and RPBE are single points on those structures. optB88-vdW is close kin to rev-vdW-DF2, so their agreement shows little, and RPBE has no dispersion, so it binds large fragments too weakly. A star marks what is adsorbed. Each fragment is alone in its cell on a clean face, where a film that grows is crowded and rough. Energies are electronic, with no zero-point energy unless they say so. The slab is Ir48Si48, with its lowest 48 atoms held, in a cell of 1.57 nm² by 25 Å, with a dipole correction. Its k-mesh is 2×2 shifted for structures and 2×2 shifted for energies, which are extrapolated from a Gaussian smearing of 0.2 eV. Each energy had a search for lower electronic states. rev-vdW-DF2's also tested for a magnet, and the other methods have spin only where it found one. Wavenumbers are with the slab held still, so by the reduced mass the stretch of a bond to one of its atoms is too low, by up to about half where that atom is much the lighter. Reactants and products are each at their lowest found, and apart, from runs that aren't among those timed here. Atoms count as bonded within 1.22 times the sum of their covalent radii plus 0.1 Å, and hollows of different stacking aren't told apart.", "search": "The learned potential PET-MAD began 18 scans and 40 guesses with the bonds half made, and refined the lowest, which it also tried at 24 other places. Another learned potential climbed from 32 copies of the lowest tops. DFT tried 3 of the lowest paths, and a lower one may exist. Moves between sites and conformers are taken to be faster than the step. One calculator jumped between all these structures, which is the likely cause of any warning on its trajectory's energy.", "known_errors": ["Against 15 barriers of small molecules on Ru, Rh, Ir and NiAl, derived from measurements (three are those of functionals that match molecular beams, one of them RPBE), the mean absolute error was 0.41 eV (46% of the mean size) in rev-vdW-DF2, 0.50 (55%) in r²SCAN+rVV10, 0.35 (39%) in optB88-vdW and 0.16 (18%) in RPBE. On average rev-vdW-DF2 put the 7 from the gas 0.56 eV (77%) too low, the 5 splittings on the surface 0.29 eV (31%) too low and the 3 recombinations 0.28 eV (22%) too high. In rev-vdW-DF2, 29 differences between them of over 0.2 eV (0.87 on average) were 58% off, and 86% had the right sign. So rev-vdW-DF2 missed our pass mark (0.2 eV and 25%, with differences under 50% off and 85% right in sign). RPBE met it. Trends between faces are barely tested. No measured case had a halogen, a precursor or a large ligand, or was on Mo or a silicide.", "In all 26 whole reactions that were checked against tabulated enthalpies (of metal halides, carbonyls and RuO₄), all four methods put the way from the gaseous precursor to the film too far uphill, by a mean 1.6 to 1.9 eV a molecule (47% to 57% of the mean size). Their spread doesn't show this error, and how it's shared among the steps is unknown.", "A random 162 steps were searched again on PET-MAD alone, about three times as hard and from another seed. In rev-vdW-DF2 its top was over 0.1 eV lower (about 14% of a typical barrier) in 24, and that much higher in 11. Only 10 of the lower ones were converged saddles that lead to the products, and those were at most 0.5 eV lower.", "As a test of the program alone, VASP made r²SCAN+rVV10 single points on the same structures for 1099 steps of smaller fragments without spin. Its barriers differed from our DFT code's by a mean 0.004 eV (0.6% of their mean size), and by at most 0.03."], "outcome": "The top is a saddle that was converged on DFT's forces, with a negative curvature along its mode. DFT relaxations from its two sides gave the structures before and after it. Those could stop at 0.05 eV/Å, so either may be a shelf and no true minimum.", "top_above_the_reactants_eV": {"rev-vdW-DF2": 1.22, "r²SCAN+rVV10": 1.43, "optB88-vdW": 1.14, "RPBE": 1.2, "range": "0.29 eV, 23% of their mean size (0.29 eV without RPBE)"}, "reaction_energy_eV": {"rev-vdW-DF2": 0.51, "r²SCAN+rVV10": 0.63, "optB88-vdW": 0.49, "RPBE": 0.55, "range": "0.14 eV, 26% of their mean size (0.14 eV without RPBE)", "signs": "agree"}, "rates": {"about": "By transition-state theory, at kT/h over the highest in free energy of the top and the two sides, with no tunnelling, diffusion or count of equivalent paths. Where two fragments meet, a constant is per site, and is to be multiplied by both coverages. The adsorbate's atoms vibrate harmonically on a rigid slab, with imaginary modes and those under 50 cm⁻¹ raised to that, which understates the entropy of what is loosely bound.", "°C": [200, 300, 400], "forward": {"rev-vdW-DF2_zero_point_change_to_the_top_eV": -0.02, "rev-vdW-DF2_prefactor_over_the_top_at_300_°C_per_s": "1.3e+12", "log10_rate_constant_per_s": {"rev-vdW-DF2": [-0.7, 1.5, 3.1], "r²SCAN+rVV10": [-2.9, -0.3, 1.6], "optB88-vdW": [0.1, 2.2, 3.7], "RPBE": [-0.5, 1.7, 3.2], "range": [3.0, 2.5, 2.1], "range_without_RPBE": [3.0, 2.5, 2.1]}}, "backward": {"rev-vdW-DF2_zero_point_change_to_the_top_eV": -0.01, "rev-vdW-DF2_prefactor_over_the_top_at_300_°C_per_s": "3.2e+12", "log10_rate_constant_per_s": {"rev-vdW-DF2": [5.0, 6.3, 7.3], "r²SCAN+rVV10": [4.1, 5.6, 6.6], "optB88-vdW": [5.6, 6.9, 7.7], "RPBE": [5.6, 6.8, 7.7], "range": [1.5, 1.3, 1.1], "range_without_RPBE": [1.5, 1.3, 1.1]}}}, "in_rev-vdW-DF2": {"apart": {"Ir(CO)2*": "Ir to 4 Ir and 2 Si", "Ir(CO)*": "Ir to 4 Ir and 2 Si", "CO*": "C to 2 Ir"}, "along_the_path": {"before": {"eV_against_the_top_on_the_structures_mesh": -1.2, "parting_Ir1–C4_Å": 1.88, "bonded": "Ir to 4 Ir and 2 Si"}, "top": {"eV_against_the_top_on_the_structures_mesh": 0.0, "parting_Ir1–C4_Å": 3.02, "bonded": "Ir to 4 Ir and 2 Si; C to 1 Ir"}, "after": {"eV_against_the_top_on_the_structures_mesh": 0.0, "parting_Ir1–C4_Å": 3.15, "bonded": "Ir to 4 Ir and 2 Si; C to 1 Ir"}}, "at_the_top": {"bonds_to_the_slab_Å": {"Ir1–Si(s)": [2.29, 2.52], "Ir1–Ir(s)": [2.67, 2.72, 2.77, 2.94], "C4–Ir(s)": [1.9]}, "own_bonds_Å": {"Ir1–C2": 1.86, "C2–O3": 1.16, "C4–O5": 1.16}, "bader_charge_e": -0.78, "bader_charges_e": {"Ir1": -0.41, "C2": 0.88, "O3": -1.1, "C4": 0.95, "O5": -1.1}, "work_function_eV": {"clean": 4.95, "with_it": 5.33}, "d_band_centre_of_the_bonded_atoms_when_clean_eV": -2.11, "largest_move_of_a_slab_atom_Å": 0.44, "wavenumbers_cm-1": "25i 45 76 96 102 119 148 354 401 418 426 435 503 1950 1992", "structure_Å": "Ir1 0.00 0.00 0.89; C2 -0.28 0.10 2.73; O3 -0.42 0.18 3.88; C4 -1.34 -2.65 1.45; O5 -1.85 -2.79 2.48; Si(s) -0.16 -0.17 -1.62; Ir(s) 1.88 1.09 -0.76; Ir(s) -2.41 -0.40 -0.74; Ir(s) -0.51 -2.48 -0.25; Ir(s) -0.71 2.20 -0.44; Si(s) 1.84 -1.26 0.37"}}, "run_times": ["a search for a fragment's poses with the learned potential PET-MAD (101 atoms): 827 s on 16 vCPUs (Intel Xeon).", "a search for a step's saddles with the learned potential PET-MAD (101 atoms): 1,830 s on 16 vCPUs (AMD EPYC).", "rev-vdW-DF2 search for a saddle and its ends in our DFT code, with the learned potential PET-MAD choosing the steps, 2 runs (101 atoms): 589 to 818 s each on 16 vCPUs (AMD EPYC).", "rev-vdW-DF2 relaxation of a slab in our DFT code (96 atoms): 55 s on 16 vCPUs (AMD EPYC).", "rev-vdW-DF2 single point on a slab in our DFT code, with a search for lower electronic states, 3 runs (96 to 101 atoms): 29 to 358 s each on 16 vCPUs (AMD EPYC).", "r²SCAN+rVV10 single point on a slab in our DFT code, with a search for lower electronic states, 2 runs (96 to 101 atoms): 116 to 142 s each on 16 vCPUs (AMD EPYC).", "optB88-vdW single point on a slab in our DFT code, with a search for lower electronic states, 2 runs (96 to 101 atoms): 31 to 41 s each on 16 vCPUs (AMD EPYC).", "RPBE single point on a slab in our DFT code, with a search for lower electronic states, 2 runs (96 to 101 atoms): 21 to 33 s each on 16 vCPUs (AMD EPYC).", "searches for saddles and their ends with a learned potential, and not DFT (101 atoms): 58 s on one shared H100.", "rev-vdW-DF2 force constants of an adsorbate by finite differences in our DFT code (101 atoms): 574 s on 16 vCPUs (AMD EPYC)."]}